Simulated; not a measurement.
{"formula": "GdPb3", "space_group": "Pm-3m", "property": "plasma frequency and Fermi velocity", "method": {"name": "r²SCAN", "program": "The DFT code and BoltzTraP2 26.3.1", "known_error": "In our tests on 28 metals, its plasma frequencies missed the measured ones by 13% in the median and were mostly too high, most of all in the magnets Fe and FeSn, at 1.7 and 2.6 times the measured."}, "notes": ["BoltzTraP2 interpolated the bands from 1485 irreducible k-points. The sums over the Fermi surface are at 300 K, without spin–orbit coupling. The plasma frequency is Drude's, unscreened. All electrons are taken to have one mean free path λ, which isn't calculated. Correlations that make electrons heavier are left out.", "These are the figures of the magnetic order that is given, and can change much with that order.", "The remaining notes are on the crystal's structure and ground state.", "r²SCAN can choose the wrong magnetic order in a metal."], "values": {"plasma_frequency_eV": 6.0, "rms_fermi_velocity_1e5_m_per_s": 7.8, "resistivity_times_mean_free_path_1e-16_ohm_m2": 11.8}, "structure": {"cell": {"a": 4.866}, "sites": [["Gd", "1a", 0, 0, 0], ["Pb", "3c", 0, 0.5, 0.5]], "relaxed_in": "r²SCAN", "starting_structure": "a measured one from the Crystallography Open Database"}, "ground_state": {"method": "r²SCAN", "program": "dft", "energy_above_hull_meV_per_atom": 3, "magnetic_order": "antiferromagnetic"}, "run_times": {"this_property": ["r²SCAN single point with band energies, 10 runs (8 atoms, 1,024 k-points, spin-polarised): from 14 s (bands at 42 k-points) to 46 s (bands at 742 k-points) on 16 vCPUs (AMD EPYC), summing to 4.6 min.", "BoltzTraP2, band interpolation and Boltzmann transport, 5 runs (8 atoms): from 9 s (12 bands, 42 irreducible k-points) to 37 s (14 bands, 1,485 irreducible k-points) on 4 vCPUs (AMD EPYC), summing to 95 s.", "Together these used 80 vCPU-minutes."]}}